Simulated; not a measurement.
{"formula": "MoCo2Zn2", "space_group": "Cmmm", "property": "Bader charges", "method": {"name": "r²SCAN, with Bader's analysis of the density", "program": "our DFT code", "known_error": "In our tests on over 100 crystals, our DFT code's and VASP's mean charges of an element differed by 0.01 e in the median, and by about 0.3 e at most, in perchlorates, where our DFT code's match a calculation with all the electrons."}, "notes": ["A Bader charge is not an oxidation state: in a salt it's usually smaller, and in an alloy it also counts how the atoms share the space.", "Our own script averages the atoms' charges, and gives any maximum of the density on a bond between two like atoms of a non-metal or metalloid to those atoms.", "Electrons between the atoms, as in an electride, count as an atom's unless the density has a maximum there.", "The remaining notes are on the crystal's structure and ground state.", "r²SCAN puts the magnetic metals Cr, Fe and Co too low in energy beside many of their compounds, so one that has been made can seem unstable, most of all where that element is among its competing phases.", "r²SCAN can give a metal moments that are too large, or that the real one lacks, and can choose the wrong order."], "values": {"mean_charges_e": {"Mo": 0.43, "Co": -0.27, "Zn": 0.06}, "mean_basin_volumes_Å3": {"Mo": 13.8, "Co": 12.2, "Zn": 14.2}}, "structure": {"cell": {"a": 2.71, "b": 17.982, "c": 2.74}, "sites": [["Mo", "2a", 0, 0, 0], ["Co", "4j", 0, 0.4041, 0.5], ["Zn", "4i", 0, 0.1862, 0]], "relaxed_in": "r²SCAN", "starting_structure": "a calculated one from the Alexandria database"}, "ground_state": {"method": "r²SCAN", "program": "our DFT code", "energy_above_hull_meV_per_atom": 127, "magnetic_order": "antiferromagnetic"}, "run_times": {"this_property": ["Our DFT code, r²SCAN single point with Bader charges (10 atoms, 672 k-points, spin-polarised): 56 s on 16 vCPUs (AMD EPYC)."]}}